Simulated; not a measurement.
{"property": "adsorption energy", "adsorbate": "F", "adsorbate_name": "fluorine atom", "adsorbate_formula": "F", "surface": "bare Pt(111)", "series": ["Adsorption of single atoms on bare Pt(111), changing the element", "Adsorption of the radicals CH3, NH2, OH and F on bare Pt(111), changing the element", "Adsorption of F on the close-packed faces of bare metals, changing the metal"], "definition": "The energy of the slab with one adsorbate, less those of the relaxed clean slab and the free adsorbate, so that a negative one means binding. It has no zero-point, thermal or spin–orbit term.", "method": "Plane-wave PAW DFT, with a dipole correction and Gaussian smearing of 0.2 eV, extrapolated to none. r²SCAN+rVV10 relaxed the slabs at a cutoff of 570 eV with a Γ-centred 3×3 mesh. rev-vdW-DF2, vdW-DF2 and RPBE each relaxed the lowest structure and its references again, with no search of its own (so a looser form may be lower in it) and with the slab scaled to its own lattice, at 510 eV (570 for vdW-DF2). The free adsorbate is in a box, at Γ with 0.01 eV of smearing. The DFT code's cutoffs are the middle of a smooth edge, and its single points have its search for lower electronic states. The slab's runs have no spin, and that with the adsorbate was tested for a magnetic state.", "slab": "The slab was cut from the bulk crystal, with 4 atomic layers. The lowest 2 are held at the bulk's places. Its cell has 64 Pt, and one adsorbate on one side, which is 0.94 per nm².", "search": "The learned potential PET-MAD with D3 and another learned potential proposed poses from 128 starts and 8 further moves. DFT took a few steps in 5 trials, and went on to relax 4. The search didn't look for reactions with the surface or for sites beneath it, which may lie lower. Starts were put in contact, so a barrier may lie between the gas and a structure here.", "known_errors": "Against 21 measured energies of atoms, CH₃, CO and NO on late transition metals, most at a higher coverage than ours, r²SCAN+rVV10 failed our check. It missed them by 0.55 eV on average (23% of their mean), always binding too strongly, and changes between like cases by 0.14 eV (38%). The other methods' errors in the energies were 20% in rev-vdW-DF2, 8% in vdW-DF2 and 8% in RPBE. For CO and NO alone r²SCAN+rVV10's error was 51%, and it put CO on another site on 4 of 5 metals where it is measured on top. None of those adsorbates had F. Against the RPA on its own structures, on Cu, Ru, Mo and TiN, r²SCAN+rVV10 bound molecules more strongly by 0.42 eV on average (44%, in 38 cases), and atoms and radicals by 0.45 eV (12%, in 17). rev-vdW-DF2 did so by 21% and 13%. In 70 random cases, two searches that were at least as thorough as this one differed by over 0.05 eV in five (by up to 1.2 eV, or about 50%), and in a sixth only one of them found a minimum with the molecule whole. So a lower structure is missed in a few per cent or more. In 25 cases, 1.3 to 2 times the area moved the energy by 0.02 eV on average (1%), and 0.19 at most. On ten metallic faces two more held layers moved CO's and O's energies by 0.06 eV on average (2%), and by 0.13 at most.", "notes": ["The energies here count from the unsheared slab, with the crystal's own stacking."], "doubts": ["Some of these results are doubtful; see the notes after them."], "adsorption_energy_eV": {"r²SCAN+rVV10": -2.96, "rev-vdW-DF2": -3.1, "vdW-DF2": -2.94, "RPBE": -2.71}, "agreement": "The 4 functionals agree on the sign. They span 0.39 eV, or 13% of r²SCAN+rVV10's value.", "the_same_from_half_of_F2_eV": {"r²SCAN+rVV10": -2.09, "rev-vdW-DF2": -1.92, "vdW-DF2": -2.03, "RPBE": -1.73}, "in_r²SCAN+rVV10": {"geometry": {"about": "A bond here is a distance within 0.4 Å of the sum of two covalent radii, or 0.3 Å with H.", "binding": "It is bonded to 1 Pt of the surface.", "bonds_to_the_surface": {"adsorbate F to surface Pt": {"ang": [1.95], "bond_index_ICOBI": [0.44]}}, "height_of_its_lowest_F_over_the_outermost_Pt_ang": 2.01, "largest_move_in_the_slab_but_for_H_ang": {"Pt": 0.06}, "shortest_distance_to_its_periodic_images_ang": 11.1}, "parts_of_the_energy_eV": {"straining_the_slab": 0.04, "joining_the_two_in_those_shapes": -3.0}, "rVV10's_term_within_the_whole_eV": -0.08, "bader_charges_e": {"net_on_the_adsorbate's_atoms": -0.57, "at_its_closest_bonds_before_and_after": {"surface Pt": [-0.05, 0.33]}}, "work_function_clean_and_covered_eV": [5.82, 6.22], "d_band_centre_of_the_clean_site_from_the_fermi_level_eV": {"Pt": -2.36}, "moments_muB": {"free_adsorbate": 1.0, "clean_slab": 0.0, "slab_with_the_adsorbate": 0.0, "of_which_on_the_adsorbate_by_hirshfeld": 0.0}, "vibrations": {"about": "Harmonic and unscaled. The slab is fixed. Modes against the surface are rough, and those under 100 cm⁻¹ aren't listed.", "adsorbed_per_cm": [514], "change_of_zero_point_energy_on_adsorption_eV": 0.04}, "other_relaxed_structures": [{"binding": "It is bonded to 2 Pt of the surface.", "closest_bonds": ["adsorbate F to surface Pt, 2.19 Å", "adsorbate F to surface Pt, 2.19 Å"], "energy_from_the_same_zero_eV": -2.8}, {"binding": "It is bonded to 3 Pt of the surface, in a hollow with no atom of the next layer beneath it.", "closest_bonds": ["adsorbate F to surface Pt, 2.29 Å", "adsorbate F to surface Pt, 2.29 Å"], "energy_from_the_same_zero_eV": -2.78}], "structure": {"about": "In Å, from the slab's nearest atom, with z along the outward normal.", "cell_ang": [[11.102, 0.0, 0.0], [-5.551, 9.615, 0.0], [0.0, 0.0, 24.0]], "adsorbate": ["F 0.00 0.00 1.95"], "nearest_atoms_of_the_slab": ["Pt 0.00 0.00 0.00", "Pt -1.40 2.43 -0.08", "Pt -2.80 0.00 -0.08", "Pt 1.40 2.43 -0.08", "Pt -1.40 -2.43 -0.08", "Pt 2.80 0.00 -0.08", "Pt 1.40 -2.43 -0.08", "Pt 0.00 -1.59 -2.32", "Pt 1.38 0.80 -2.32", "Pt -1.38 0.80 -2.32"]}}, "as_the_other_functionals_relaxed_it": {"rev-vdW-DF2": {"lattice_longer_by_percent": 0.7, "bond_from_its_F_to_Pt_ang": 1.97}, "vdW-DF2": {"lattice_longer_by_percent": 4.9, "bond_from_its_F_to_Pt_ang": 2.01}, "RPBE": {"lattice_longer_by_percent": 1.7, "bond_from_its_F_to_Pt_ang": 1.99}}, "orbital_levels_from_the_vacuum_eV": {"about": "An empty level within 1.2 eV of the vacuum is left out.", "r²SCAN+rVV10": {"free_adsorbate": {"highest_filled": -10.74, "lowest_empty": -8.07}}}, "notes_on_the_results": {"doubts": ["In r²SCAN+rVV10, the DFT code gave the warning unconfirmed_nonmagnetic_state for the slab with the adsorbate."]}, "runs_below": "They are those on the slab with its adsorbate, and any that ran out of memory. The references' had like inputs, and are left out with their warnings. The first steps were stopped after six on purpose, which the DFT code can call a failure.", "run_times": ["relaxations with a learned potential, and not DFT (65 atoms): 4 s on one shared H100.", "search for poses with the learned potential PET-MAD-S 1.6.0 and D3 (65 atoms): 223 s on 16 vCPUs (AMD EPYC).", "r²SCAN+rVV10 first steps from several poses in the DFT code (65 atoms): 884 s on 16 vCPUs (AMD EPYC).", "r²SCAN+rVV10 first steps from several poses in the DFT code (65 atoms): 436 s on 8 vCPUs (AMD EPYC).", "r²SCAN+rVV10 relaxation (65 atoms): 324 s on 16 vCPUs (AMD EPYC).", "r²SCAN+rVV10 forces at displaced structures, for vibrations, in the DFT code (65 atoms): 1,197 s on 8 vCPUs (AMD EPYC).", "r²SCAN+rVV10 single point (65 atoms): 2,929 s on 16 vCPUs (AMD EPYC).", "r²SCAN+rVV10 single point, 2 runs (65 atoms): 395 to 474 s each on 8 vCPUs (AMD EPYC).", "rev-vdW-DF2 relaxation (65 atoms): 208 s on 8 vCPUs (AMD EPYC).", "rev-vdW-DF2 single point (65 atoms): 131 s on 8 vCPUs (AMD EPYC).", "vdW-DF2 relaxation (65 atoms): 331 s on 8 vCPUs (AMD EPYC).", "vdW-DF2 single point (65 atoms): 152 s on 8 vCPUs (AMD EPYC).", "RPBE relaxation (65 atoms): 207 s on 8 vCPUs (AMD EPYC).", "RPBE single point (65 atoms): 126 s on 8 vCPUs (AMD EPYC)."]}